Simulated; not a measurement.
{"formula": "Sm6US12", "space_group": "R-3", "property": "refractive index and optical absorption", "method": {"name": "r²SCAN+rVV10 by independent particles, moved to HSE06's gap, without excitons, local fields, phonons or spin–orbit coupling", "program": "our DFT code", "known_error": "We have no test with 4f electrons held in the core, and in our tests on 54 other crystals with direct gaps over 1.2 eV, it missed the refractive index measured below the gap by 3% on average."}, "notes": ["The onsets share the error of HSE06's gap. In our three tests on gaps that end in an empty f level, HSE06 without spin–orbit coupling lay 0 to 1.1 eV above the measured optical gap.", "Coordinates of k are in the reciprocal axes of the conventional cell.", "The remaining notes are on the crystal's structure and ground state.", "Sm is calculated as trivalent, with its 4f electrons held in the core, so their moment and levels are left out. Its PAW file is pslibrary's, regenerated with an added f projector that was set by agreement with VASP.", "Sm's empty 4f level may really lie below the conduction band, and narrow the gap.", "With spin–orbit coupling a gap in r²SCAN+rVV10 is usually too narrow, so it needn't be nearer the real one than the gap without.", "The ground state's values with spin–orbit coupling are our DFT code's without it, plus the changes that VASP finds in r²SCAN, since our DFT code can't add it with our PAW files that hold 4f electrons in the core."], "caution": "Some of these results are doubtful; see the notes after them.", "values": {"refractive_index_at_long_wavelengths": 2.53, "electronic_permittivity": 6.4, "refractive_index_at_589_nm": 2.78, "refractive_index_at_589_nm_by_polarisation": {"across c": 2.8, "along c": 2.73}, "birefringence_at_long_wavelengths": 0.044, "birefringence_at_589_nm": 0.079, "abbe_number": null, "onset_of_direct_absorption_at_1_per_μm_eV": 2.39, "onset_above_band_gap_eV": 0.35, "onset_of_direct_absorption_at_10_per_μm_eV": 2.79, "direct_absorption_at_589_nm_per_μm": 0.6, "efficiency_of_an_ideal_solar_cell_0.5_μm_thick_by_direct_absorption_percent": 14.9}, "structure": {"cell": {"a": 12.034, "c": 11.432}, "sites": [["Sm", "18f", 0.0448, 0.2674, 0.6339], ["U", "3a", 0, 0, 0], ["S", "18f", 0.0312, 0.2175, 0.3942], ["S", "18f", 0.0515, 0.1981, 0.8797]], "relaxed_in": "r²SCAN+rVV10", "starting_structure": "a calculated one from the Alexandria database"}, "ground_state": {"method": "r²SCAN+rVV10", "program": "our DFT code", "energy_above_hull_meV_per_atom": 75, "magnetic_order_without_4f_moments": "none"}, "notes_on_the_results": {"notes": ["Every transition is moved up by 1.17 eV, which makes the least direct gap 2.06 eV, as in HSE06. The band gap in HSE06 is 2.04 eV, and without phonons nothing is absorbed between the two.", "The transition across r²SCAN+rVV10's least direct gap, at a point near k = (0.07, 0.33, 0.27), is forbidden or nearly so: its Kane energy 2|p|²/m is under 0.01 eV. The first transition at that point whose mean Kane energy is 1 eV or more lies 2.77 eV higher.", "Direct absorption that is under 1 per μm, but can still matter in a thick piece, begins at the least direct gap of 2.06 eV.", "Some polarisation reaches 1 per μm at 2.07 eV, but from 2.10 to 2.38 eV none does, and only at 2.39 eV do they all. By axis, it is first reached at 2.39 eV across c and 2.07 eV along c. In between, the strongest absorption falls back to 0.12 per μm, at 2.34 eV.", "Up to 9 eV, the mean ε₂, smoothed by 0.1 eV, has a peak of 8.7 at 7.4 eV.", "Light of 589 nm lies above the direct gap, so the index there is the real part of a complex one, which we haven't tested and which can change fast with the wavelength. The mean index rises by 0.3324 from 656 to 486 nm, for an Abbe number of 5.4, which doesn't count, since the crystal absorbs at or near those wavelengths.", "Sunlight (AM1.5G) offers 13.8 mA/cm² above the band gap of 2.04 eV, of which a film 500 nm thick on a mirror, with no reflection at its front, absorbs 9.4. With only the radiative loss of a perfect absorber with that gap, a film's efficiency would be 14.9%. That is as uncertain as the absorption near the edge.", "The shift exceeds the gap that it corrects, so the strength of the absorption near the edge is uncertain. With an empty 5f shell, the real absorption can begin far under HSE06's gap. UO₃'s begins about 1 eV under it (Wei et al., Chem. Sci. 16, 6744, 2025), and uranyl salts absorb from 2.5 eV (Skrodzki et al., Sci. Rep. 8, 11629, 2018), though our HSE06 gives UO₂F₂ a gap of 5.0 eV. If p, d or f levels of uranium form a band edge, spin–orbit coupling mixes them, which can brighten a weak or forbidden transition, though not one that parity forbids, and can shrink the spread between polarisations. The 4f electrons of Sm are held in the core, so every transition from or to them is missing, and the real crystal can absorb light below these onsets. r²SCAN+rVV10 misplaces the f levels of uranium, so the transitions from or to them are unreliable.", "Spin–orbit coupling, which is left out, narrows the least direct gap by an estimated 0.17 eV, and may move the onsets by as much. The absorption at 589 nm could then be much stronger.", "A weaker band lies below the main absorption, and the onset at 1 per μm may be either's.", "The remaining notes are on the crystal's structure and ground state.", "The ground state's band edges weren't searched for again with spin–orbit coupling, so its gap with that may be too wide.", "At its size, the gap in r²SCAN+rVV10 is typically 20 to 40% too narrow, by our tests, and can be under half the real one."]}, "run_times": {"this_property": ["Our DFT code, HSE06 single point with band energies (19 atoms, 54 k-points, bands at 3 k-points): 4.0 min on 32 vCPUs (Intel Xeon).", "Our DFT code, r²SCAN+rVV10 single point with independent-particle optics (19 atoms, 81 k-points, 205 bands, k·p interpolation between the k-points): 32 s on 16 vCPUs (Intel Xeon).", "Our DFT code, r²SCAN+rVV10 single point with independent-particle optics (19 atoms, 81 k-points, 1 k-point for the optics, 71 empty bands): 38 s on 16 vCPUs (Intel Xeon).", "Together these used 2.5 vCPU-hours."]}}